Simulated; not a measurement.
{"formula": "Na2SO4", "space_group": "Fddd", "property": "Seebeck coefficient against doping and temperature", "of": {"carriers": "holes"}, "method": {"name": "Boltzmann equation at a constant relaxation time, on r²SCAN's bands with spin–orbit coupling", "program": "The DFT code and BoltzTraP2 26.3.1", "known_error": "In our only tests with gaps over 1 eV in r²SCAN, on three oxides and TiCoSb, whose gaps reach 2.2 eV, it fell short of all 14 measured coefficients, typically by a third."}, "notes": ["BoltzTraP2 interpolated the bands from 93 k-points that symmetry leaves distinct, and misses further points near the edges by about 1 meV.", "Each mass is that of one parabolic band with as many holes and the same conductivity or Seebeck coefficient.", "The values without an axis are for grains of all orientations side by side.", "While one sign of carrier conducts, the coefficient depends on how the relaxation time changes with energy, and not on its length. The second set of values has scattering in proportion to the density of states, which in doped crystals missed measurements by more, nearly always falling short, and sometimes had the wrong sign.", "Doping only moves the Fermi level in the static crystal's bands, which is crude at 10²¹ per cm³. Phonon drag and polarons are left out, and whether the crystal can be so doped or so heated isn't calculated.", "The remaining notes are on the crystal's structure and ground state.", "The gap in r²SCAN is typically 20 to 30% too narrow, by our tests."], "caution": "Some of these results are doubtful; see the notes after them.", "values": {"net_doping_per_cm3": [1e+18, 1e+19, 1e+20, 1e+21], "seebeck_coefficient_microvolt_per_K": {"300 K": [780, 582, 384, 185], "600 K": [820, 621, 423, 222], "900 K": [846, 648, 449, 249]}, "seebeck_coefficient_with_scattering_by_density_of_states_microvolt_per_K": {"300 K": [765, 567, 369, 175], "600 K": [814, 616, 417, 218], "900 K": [836, 638, 439, 239]}, "seebeck_coefficient_by_axis_microvolt_per_K": {"a": {"300 K": [800, 602, 403, 204], "600 K": [836, 638, 439, 238], "900 K": [859, 660, 462, 262]}, "b": {"300 K": [785, 587, 389, 192], "600 K": [830, 632, 433, 233], "900 K": [860, 661, 463, 264]}, "c": {"300 K": [775, 576, 378, 178], "600 K": [811, 612, 414, 212], "900 K": [835, 636, 438, 238]}}, "conductivity_over_relaxation_time_1e18_per_ohm_m_s": {"300 K": [0.0042, 0.042, 0.42, 4.1], "600 K": [0.0033, 0.033, 0.33, 3.1], "900 K": [0.0025, 0.025, 0.25, 2.4]}, "conductivity_over_relaxation_time_by_axis_1e18_per_ohm_m_s": {"a": {"300 K": [0.0013, 0.013, 0.13, 1.3], "600 K": [0.0012, 0.012, 0.12, 1.2], "900 K": [0.00097, 0.0097, 0.097, 0.94]}, "b": {"300 K": [0.0036, 0.036, 0.36, 3.5], "600 K": [0.003, 0.03, 0.3, 2.9], "900 K": [0.0024, 0.024, 0.24, 2.3]}, "c": {"300 K": [0.0078, 0.078, 0.77, 7.3], "600 K": [0.0057, 0.057, 0.56, 5.3], "900 K": [0.0041, 0.041, 0.41, 3.9]}}, "fermi_level_below_the_valence_band_top_eV": {"300 K": [-0.18, -0.12, -0.06, 0.01], "600 K": [-0.41, -0.29, -0.17, -0.04], "900 K": [-0.65, -0.47, -0.29, -0.1]}, "conductivity_mass_in_electron_masses": {"300 K": [6.6, 6.6, 6.7, 6.9], "600 K": [8.6, 8.6, 8.6, 9.1], "900 K": [11, 11, 11, 12]}, "seebeck_mass_in_electron_masses": {"300 K": [9.2, 9.2, 9.2, 8.4], "600 K": [6.3, 6.3, 6.2, 5.8], "900 K": [5.1, 5.1, 5.1, 4.8]}, "highest_power_factor_over_relaxation_time_1e10_W_per_m_K2_s": {"300 K": 14, "600 K": 15, "900 K": 15}, "doping_at_that_power_factor_per_cm3": {"300 K": 1e+21, "600 K": 1e+21, "900 K": 1e+21}, "seebeck_coefficient_at_that_power_factor_microvolt_per_K": {"300 K": 185, "600 K": 222, "900 K": 249}, "gap_of_these_bands_eV": 5.94}, "structure": {"origin_choice": 2, "cell": {"a": 5.855, "b": 9.73, "c": 12.268}, "sites": [["Na", "16f", 0.125, 0.4401, 0.125], ["S", "8a", 0.125, 0.125, 0.125], ["O", "32h", 0.0213, 0.285, 0.4433]], "relaxed_in": "r²SCAN", "starting_structure": "a measured one from the Crystallography Open Database"}, "ground_state": {"method": "r²SCAN", "program": "dft", "energy_above_hull_meV_per_atom": 0, "magnetic_order": "none"}, "notes_on_the_results": {"notes": ["The holes are so heavy that they may hop rather than move in bands, which the calculation assumes.", "The bands have a gap of 5.94 eV, against a gap of 5.94 eV without spin–orbit coupling.", "Within 0.3 eV of their top, the valence bands have maxima at a point near k = (0, 0.36, 0) (one valley) and at a point near k = (0, 0, 0.52) (2 valleys, 0.18 eV lower). Here k is in the reciprocal axes of the conventional cell. Valleys with a barrier of under 15 meV between them count as one.", "The highest power factor is sought among the dopings of 10¹⁷ to 10²¹ per cm³ that give the coefficient the carriers' own sign, and leave the Fermi level within 0.5 eV of the gap. At 300, 600 and 900 K it is still rising at one of those limits."]}, "run_times": {"this_property": ["r²SCAN+SOC single point with band energies, 3 runs (14 atoms, 63 k-points): from 8 s (bands at 9 k-points) to 18 s (bands at 72 k-points) on 16 vCPUs, summing to 38 s.", "BoltzTraP2, band interpolation and Boltzmann transport (14 atoms, 7 bands, 93 irreducible k-points): 7 s on 4 vCPUs (AMD EPYC).", "BoltzTraP2, band interpolation and search for valleys (14 atoms, 7 bands, 93 irreducible k-points): 4 s on 4 vCPUs (AMD EPYC).", "Together these used 11 vCPU-minutes."]}}